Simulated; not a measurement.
{"formula": "BaTi2O5", "space_group": "C2", "property": "band gap under pressure", "method": {"name": "r²SCAN, from cells of slightly less and more volume with the shape and atoms relaxed, at 0 K", "program": "dft", "known_error": "In our tests of r²SCAN on nine mostly stiff crystals without moments, the gap's dE/d ln V was on average 1.0 eV from the measured one and its dE/dP 7 meV per GPa, though a soft crystal's error per GPa can be many times that."}, "notes": ["The remaining notes are on the crystal's structure and ground state.", "The gap in r²SCAN is typically 20 to 30% too narrow, by our tests."], "values": {"gap_slope_with_pressure_meV_per_GPa": -10.8, "gap_slope_with_log_volume_eV": 1.39, "least_direct_gap_slope_with_log_volume_eV": 1.3, "hydrostatic_bulk_modulus_GPa": 129}, "structure": {"cell": {"a": 16.902, "b": 3.926, "c": 9.475, "beta": 102.98}, "sites": [["Ba", "2a", 0, 0, 0], ["Ba", "4c", 0.1317, 0.9979, 0.4836], ["Ti", "4c", 0.0387, 0.4714, 0.7095], ["Ti", "4c", 0.1665, 0.5054, 0.1955], ["Ti", "4c", 0.2064, 0.5098, 0.8729], ["O", "2b", 0, 0.51, 0.5], ["O", "4c", 0.035, 0.0162, 0.7093], ["O", "4c", 0.0577, 0.5111, 0.2111], ["O", "4c", 0.1084, 0.5051, 0.9263], ["O", "4c", 0.1525, 0.5059, 0.6858], ["O", "4c", 0.1753, 0.0065, 0.1627], ["O", "4c", 0.2109, 0.5032, 0.3776], ["O", "4c", 0.2352, 0.0073, 0.8991]], "relaxed_in": "r²SCAN", "starting_structure": "a measured one from the Crystallography Open Database"}, "ground_state": {"method": "r²SCAN", "program": "dft", "energy_above_hull_meV_per_atom": 5, "band_gap_eV": 2.57, "magnetic_order": "none"}, "notes_on_the_results": {"notes": ["With 2% less and more volume (steps of 0.02 in ln V), and the shape and atoms relaxed, the pressure changes by +2.70 and −2.45 GPa, which is a bulk modulus of 129 GPa. Each 1% of volume changes a by 0.20%, b by 0.23% and c by 0.55%, and the angles too.", "The r²SCAN gap changes by −31 meV when squeezed and by +25 meV when stretched, so dE/d ln V is 1.39 eV and dE/dP is −10.8 meV per GPa.", "The least direct gap changes by −29 meV when squeezed and by +23 meV when stretched, so its dE/d ln V is 1.30 eV and its dE/dP is −10.1 meV per GPa."]}, "run_times": {"this_property": ["r²SCAN relaxation in a fixed cell, 7 runs (24 atoms, 144 k-points): from 30 s (1 step) to 3.7 min (11 steps) on 16 vCPUs (AMD EPYC), summing to 12 min.", "r²SCAN single point with band energies, 3 runs (24 atoms, 36 k-points, bands at 38 k-points): 10 to 15 s each on 16 vCPUs (AMD EPYC), summing to 35 s.", "Together these used 3.4 vCPU-hours."]}}